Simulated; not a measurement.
{"formula": "Y3Al5O12", "space_group": "Ia-3d", "property": "vacancy", "of": {"defect": "O vacancy", "charge": 0}, "method": {"name": "r²SCAN supercell, relaxed in a fixed cell", "program": "dft", "known_error": "In 25 pure metals the vacancy's energy was 0.3 eV from the measured one on average and up to 1.1 eV off, and O's in twelve oxides 0.8 eV and up to 1.9; no alloy or metallic compound was checked, and of magnetic compounds only two oxides, whose O vacancies were 0.3 and 0.9 eV too high."}, "notes": ["It is in a supercell of 80 atoms that repeats every 10.4 Å.", "In the compound the chemical potential of O is at most its element's, and wherever it is lower, the vacancy costs less by as much.", "Only the neutral defect was calculated, though in a crystal with a gap a charged one may cost less.", "The remaining notes are on the crystal's structure and ground state.", "The gap in r²SCAN is typically 20 to 30% too narrow, by our tests."], "structure": {"cell": {"a": 12.01}, "sites": [["Y", "24c", 0.125, 0, 0.25], ["Al", "16a", 0, 0, 0], ["Al", "24d", 0.375, 0, 0.25], ["O", "96h", 0.0307, 0.0504, 0.6489]], "relaxed_in": "r²SCAN", "starting_structure": "a measured one from the Crystallography Open Database"}, "values": {"formation_energy_with_its_atom_put_in_its_element_eV": 6.97, "the_same_with_no_atom_moved_eV": 7.13, "element_as": "O₂ molecules", "change_of_net_moment_muB": 0.0}, "ground_state": {"method": "r²SCAN", "program": "dft", "energy_above_hull_meV_per_atom": 0, "magnetic_order": "none"}, "notes_on_the_results": {"notes": ["Relaxing moves the nearest atoms: 2 Al by between 0.15 Å inwards and 0.04 Å outwards.", "The crystal's gap in r²SCAN is 5.10 eV, and the vacancy leaves 2.0 electrons in it, about 2.7 eV above the valence band.", "A learned potential (PET-OMat) gave DFT its first guess, and found no other low minimum by pushing the atoms around this vacancy."]}, "run_times": {"this_property": ["The learned potential PET-OMat, relaxations of a supercell with a vacancy (79 atoms, 1 defect position): 53 s on 16 vCPUs (AMD EPYC).", "r²SCAN relaxation in a fixed cell, 2 runs (2×2×2 k-mesh): 58 s (79 atoms, 5 steps) and 62 s (80 atoms, 4 steps) on 16 vCPUs (AMD EPYC).", "r²SCAN single point, 5 runs: from 8 s (80 atoms, 3×3×3 k-mesh) to 43 s (79 atoms, 2×2×2 k-mesh, spin-polarised) on 16 vCPUs (AMD EPYC), summing to 2.3 min.", "r²SCAN single point (80 atoms, 2×2×2 k-mesh): 19 s on 4 vCPUs (AMD EPYC).", "Together these used 84 vCPU-minutes.", "Its runs, timed or not, include those on the perfect crystal, but not any shared ones behind its element's energy."]}}